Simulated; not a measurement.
{"title": "Infrared bands before and after a step. First ligand exchange, on zinc-blende ZnS(110), with one H₂S for each top Zn, a third of them split into SH and H: HfCl₄ binds at S–H and loses Cl as HCl", "sort": "first ligand exchange", "process": "Steps of this sort occur in a precursor's half-cycle of atomic layer deposition. These molecules and this surface are one of many combinations that were calculated for comparison, and need not be a working process.", "equation": "S–H* + HfCl₄ → S–HfCl₃* + HCl", "notation": "A star marks what is bound to the surface.", "surface": "zinc-blende ZnS(110), with one H₂S for each top Zn, a third of them split into SH and H", "molecules": ["HfCl₄, hafnium tetrachloride", "HCl, hydrogen chloride"], "series": [{"series": "on several surfaces: HfCl₄ binds at X–H and loses Cl as HCl", "what_changes": "the surface", "here": "zinc-blende ZnS(110), with one H₂S for each top Zn, a third of them split into SH and H"}, {"series": "on zinc-blende ZnS(110), with one H₂S for each top Zn, a third of them split into SH and H: MCl₄ binds at S–H and loses Cl as HCl", "what_changes": "the central atom M", "here": "Hf"}, {"series": "on zinc-blende ZnS(110), with one H₂S for each top Zn, a third of them split into SH and H: HfL₄ binds at S–H and loses L as HL", "what_changes": "the ligand L", "here": "Cl"}], "method": {"structures": "The slab was cut from the bulk crystal, with 5 atomic layers and a bare, relaxed back. The lowest 2 are held. The top's arrangement is the lowest in DFT of several that annealing with the learned potential PET-MAD-S proposed. The cell has r²SCAN+rVV10's own lattice constants. Its whole H₂S molecules would probably leave at the temperatures of deposition. A learned potential (or in a few steps a rule) proposed the step's product, and r²SCAN+rVV10 in our DFT code relaxed it and the surface before the step. Lower forms may exist. The periodic cell is 11.39 by 10.74 Å at 90°, with about 10 Å of vacuum along z. For this record each method relaxed all but the 24 held atoms again, in that same cell, by our quasi-Newton optimiser on VASP's forces, to 0.015 eV/Å unless a doubt says otherwise.", "dft": "Plane-wave PAW DFT in VASP 6.6.1, with a cutoff of 520 eV, a 2×2 mesh of k-points shifted from Γ by 0.5 and 0.5 of a step, Gaussian smearing of 0.01 eV, a dipole correction, and no spin unless a note says so. A value is r²SCAN+rVV10's unless it names another method.", "vibrations": "Each method's force constants are from central differences of its forces, at ±0.03 Å, or ±0.015 Å for an H on C, N, O, F or another H. Only the atoms whose positions are listed move: the added and the reacting groups, some other groups whose bond to H the step stretches, shortens or turns, and some of the atoms that hold them. The others are held in place, and atoms that a translation of the slab relates share their constants.", "bands": "A band gathers nearby modes with one assignment, and gives their summed intensity and their mean wavenumber, weighted by the intensities of r²SCAN+rVV10's modes. Another method's modes, and those with every moving H replaced by D, are matched by overlap, and left out where that is poor. Modes under 300 cm⁻¹ aren't given, nor the slab's own, nor most that are dark because like groups move out of phase. A band's coupling is the kinetic energy that the held neighbours would have as free masses, as a share of its own. It's stated from 4%, where the band is less sure, and the band is left out from 8%, or from 30% for a ligand's own motion. Some that are given still lie among the slab's own phonons, and would mix with them.", "assignments": "Our code makes the assignments, by each bond's share of the potential energy and the bends' kinetic energies. Shares are rough for bends, and for bonds in a ring or a bridge, so a name with a share under half is unsure too. “On” lists a group's bonded neighbours, and a dash says nothing of a bond's order. Symmetric and antisymmetric compare a bridge's bonds to like atoms, and otherwise the like bonds of the atom that is named first. A group is called hydrogen-bonded if its H points towards a C, N, O or F within 2.2 Å, and weakly so within 2.6 Å. Those limits are 2.3 and 2.9 Å for a heavier chalcogen or halogen, and 1.8 and 2.05 Å for a hydride. A force constant is the Cartesian one between the bond's two atoms, along the bond, and not a valence one.", "intensities": "An intensity is the usual double-harmonic one, per mole of cells, for only the named directions of the field. The normal one is from the slope of the whole cell's dipole, so it includes the slab's screening, and is that for a field in the vacuum. That slope is found from the forces in fields of ±0.1 V/Å. The in-plane one sums both directions, from PBEsol's Born charges by perturbation theory, with no dipole correction. These are rough on so few k-points, and what their sum misses zero by is taken off the slab's own heavy atoms. ", "anharmonicity": "“With anharmonicity” is an estimate for stretches of H, which takes each bond as a Morse oscillator whose exponent is from DFT's forces at ±0.06 Å, with one exponent for all of a carbon's H. It's rough for hydrogen-bonded groups."}, "known_errors": ["Against 31 measured bands of groups on semiconductors, r²SCAN+rVV10's wavenumbers (with anharmonicity for stretches of H, and otherwise harmonic) are a median 0.6% off, or 12 cm⁻¹, with 12 too high. 30 are within 6%, and the worst is 7% off. Of 23 differences of 20 cm⁻¹ or more between like bands, 23 have the right sign, and their median error is 30%. That passed our marks, which were a median of 2.5%, nine in ten within 6%, four signs in five, and differences to 50%.", "Intensities weren't checked on surfaces. In 21 measured bands of 8 small gases, r²SCAN+rVV10's are a median 18% off, and lie between 0.7 and 1.6 times the measured ones, which are themselves unsure by 10 to 20%.", "On 10 structures, letting one more shell of atoms move moved the bands above 1200 cm⁻¹ by a median of under 0.1% (at most 0.9%), and moved or split the lower ones by a median 0.7% (at most 7.4%). The former's intensities of over 10 km/mol changed by a median of under 1% (at most 87%).", "On 10 structures, a cutoff of 800 eV with finer grids (or on a metal a finer k-mesh and semicore shells) moved the bands above 1200 cm⁻¹ by a median 0.4% (at most 0.9%), and moved or split the lower ones by a median 0.2% (at most 2.1%). The former's intensities of over 10 km/mol changed by a median 3% (at most 25%).", "Wavenumbers are unscaled, and are for this one structure at rest, with its periodic images moving in phase. Overtones, Fermi resonances, line widths, temperature, other conformers and sites, and coupling to groups that are held are all left out."], "before_the_step": {"moving_atoms": "Zn₄H₈S₆", "modes_given": "22 of 54", "bands": [{"assignment": "free S–H stretch of hydrogen-bonded SH₂ on Zn", "at": "S69", "modes": 1, "harmonic_per_cm": {"r²SCAN+rVV10": 2642, "rev-vdW-DF2": 2539, "PBEsol": 2574}, "with_anharmonicity_per_cm": 2537, "harmonic_with_D_per_cm": 1897, "normal_intensity_km_per_mol": {"r²SCAN+rVV10": 0.0, "rev-vdW-DF2": 0.0, "PBEsol": 0.0}, "bond_Å": {"r²SCAN+rVV10": 1.346, "rev-vdW-DF2": 1.361, "PBEsol": 1.36}, "force_constant_eV_per_Å2": 24.6}, {"assignment": "S–H stretch of SH on Zn", "at": "S61", "modes": 1, "harmonic_per_cm": {"r²SCAN+rVV10": 2642, "rev-vdW-DF2": 2544, "PBEsol": 2581}, "with_anharmonicity_per_cm": 2536, "harmonic_with_D_per_cm": 1896, "normal_intensity_km_per_mol": {"r²SCAN+rVV10": 0.1, "rev-vdW-DF2": 0.2, "PBEsol": 0.0}, "bond_Å": {"r²SCAN+rVV10": 1.345, "rev-vdW-DF2": 1.359, "PBEsol": 1.358}, "force_constant_eV_per_Å2": 24.8}, {"assignment": "S–H stretch of weakly hydrogen-bonded SH on three Zn", "at": "S60", "modes": 1, "harmonic_per_cm": {"r²SCAN+rVV10": 2551, "rev-vdW-DF2": 2442, "PBEsol": 2395}, "with_anharmonicity_per_cm": 2427, "harmonic_with_D_per_cm": 1832, "bond_Å": {"r²SCAN+rVV10": 1.351, "rev-vdW-DF2": 1.366, "PBEsol": 1.373}, "force_constant_eV_per_Å2": 23.2, "hydrogen_bond": "2.73 Å from H to S"}, {"assignment": "less bonded S–H stretch of hydrogen-bonded SH₂ on Zn", "at": "S67", "modes": 1, "harmonic_per_cm": {"r²SCAN+rVV10": 2428, "rev-vdW-DF2": 2329, "PBEsol": 2205}, "with_anharmonicity_per_cm": 2285, "harmonic_with_D_per_cm": 1743, "normal_intensity_km_per_mol": {"r²SCAN+rVV10": 0.5, "rev-vdW-DF2": 0.7, "PBEsol": 4.8}, "bond_Å": {"r²SCAN+rVV10": 1.363, "rev-vdW-DF2": 1.379, "PBEsol": 1.393}, "force_constant_eV_per_Å2": 21.0, "hydrogen_bond": "2.53 Å from H to S"}, {"assignment": "S–H stretch of weakly hydrogen-bonded SH₂ on Zn", "at": "S65", "modes": 1, "harmonic_per_cm": {"r²SCAN+rVV10": 2401, "rev-vdW-DF2": 2305, "PBEsol": 2280}, "with_anharmonicity_per_cm": 2244, "harmonic_with_D_per_cm": 1725, "normal_intensity_km_per_mol": {"r²SCAN+rVV10": 0.4, "rev-vdW-DF2": 0.3, "PBEsol": 0.2}, "bond_Å": {"r²SCAN+rVV10": 1.364, "rev-vdW-DF2": 1.379, "PBEsol": 1.384}, "force_constant_eV_per_Å2": 21.0, "hydrogen_bond": "2.51 Å from H to S"}, {"assignment": "S–H stretch of weakly hydrogen-bonded SH₂ on Zn", "at": "S65", "modes": 1, "harmonic_per_cm": {"r²SCAN+rVV10": 2342, "rev-vdW-DF2": 2230, "PBEsol": 2131}, "with_anharmonicity_per_cm": 2176, "harmonic_with_D_per_cm": 1685, "bond_Å": {"r²SCAN+rVV10": 1.368, "rev-vdW-DF2": 1.385, "PBEsol": 1.397}, "force_constant_eV_per_Å2": 20.2, "hydrogen_bond": "2.37 Å from H to S"}, {"assignment": "S–H stretch of hydrogen-bonded SH₂ on Zn", "at": "S67", "modes": 1, "harmonic_per_cm": {"r²SCAN+rVV10": 2259, "rev-vdW-DF2": 2168, "PBEsol": 2077}, "with_anharmonicity_per_cm": 2079, "harmonic_with_D_per_cm": 1624, "bond_Å": {"r²SCAN+rVV10": 1.374, "rev-vdW-DF2": 1.39, "PBEsol": 1.402}, "force_constant_eV_per_Å2": 18.7, "hydrogen_bond": "2.26 Å from H to S"}, {"assignment": "S–H stretch of hydrogen-bonded SH₂ on Zn", "at": "S69", "modes": 1, "harmonic_per_cm": {"r²SCAN+rVV10": 2092, "rev-vdW-DF2": 2019, "PBEsol": 1862}, "with_anharmonicity_per_cm": 1879, "harmonic_with_D_per_cm": 1506, "normal_intensity_km_per_mol": {"r²SCAN+rVV10": 0.1, "rev-vdW-DF2": 0.1, "PBEsol": 0.5}, "bond_Å": {"r²SCAN+rVV10": 1.39, "rev-vdW-DF2": 1.404, "PBEsol": 1.425}, "force_constant_eV_per_Å2": 16.7, "hydrogen_bond": "2.25 Å from H to S"}, {"assignment": "scissor of SH₂ on Zn", "at": "S65 S67 S69", "modes": 3, "harmonic_per_cm": {"r²SCAN+rVV10": 1160, "rev-vdW-DF2": 1126, "PBEsol": 1097}, "range_per_cm": [1156, 1177], "harmonic_with_D_per_cm": 832}, {"assignment": "rock of SH₂ on Zn", "at": "S69", "share_percent": 60, "mixed_with": "wag of SH₂ on Zn (38%)", "modes": 1, "harmonic_per_cm": {"r²SCAN+rVV10": 675, "rev-vdW-DF2": 658, "PBEsol": 698}, "harmonic_with_D_per_cm": 482, "normal_intensity_km_per_mol": {"r²SCAN+rVV10": 0.0, "rev-vdW-DF2": 0.0, "PBEsol": 0.1}, "in_plane_intensity_km_per_mol": {"PBEsol": 1.3}}, {"assignment": "wag of SH₂ on Zn", "at": "S67", "share_percent": 67, "mixed_with": "rock of SH₂ on Zn (33%)", "modes": 1, "harmonic_per_cm": {"r²SCAN+rVV10": 623, "rev-vdW-DF2": 610, "PBEsol": 647}, "harmonic_with_D_per_cm": 449, "normal_intensity_km_per_mol": {"r²SCAN+rVV10": 0.0, "rev-vdW-DF2": 0.1, "PBEsol": 0.0}}, {"assignment": "bend of SH on three Zn", "at": "S60", "modes": 1, "harmonic_per_cm": {"r²SCAN+rVV10": 603, "rev-vdW-DF2": 597, "PBEsol": 617}, "harmonic_with_D_per_cm": 437, "normal_intensity_km_per_mol": {"r²SCAN+rVV10": 0.0, "rev-vdW-DF2": 0.0, "PBEsol": 0.9}}, {"assignment": "rock of SH₂ on Zn", "at": "S65 S67", "share_percent": 76, "mixed_with": "wag of SH₂ on Zn (18%)", "modes": 2, "harmonic_per_cm": {"r²SCAN+rVV10": 595, "rev-vdW-DF2": 590, "PBEsol": 633}, "range_per_cm": [586, 596], "harmonic_with_D_per_cm": 425}, {"assignment": "bend of SH on Zn", "at": "S61", "modes": 1, "harmonic_per_cm": {"r²SCAN+rVV10": 562, "rev-vdW-DF2": 565, "PBEsol": 547}, "harmonic_with_D_per_cm": 411}, {"assignment": "bend of SH on three Zn", "at": "S60", "modes": 1, "harmonic_per_cm": {"r²SCAN+rVV10": 555, "rev-vdW-DF2": 549, "PBEsol": 548}, "harmonic_with_D_per_cm": 408, "normal_intensity_km_per_mol": {"r²SCAN+rVV10": 0.6, "rev-vdW-DF2": 1.1, "PBEsol": 5.7}}, {"assignment": "wag of SH₂ on Zn", "at": "S65 S69", "share_percent": 78, "mixed_with": "rock of SH₂ on Zn (17%)", "modes": 2, "harmonic_per_cm": {"r²SCAN+rVV10": 512, "rev-vdW-DF2": 511, "PBEsol": 517}, "range_per_cm": [509, 517], "harmonic_with_D_per_cm": 373}, {"assignment": "torsion of SH on Zn", "at": "S61", "share_percent": 76, "mixed_with": "torsion of SH₂ on Zn (21%)", "coupling_percent": 4, "modes": 1, "harmonic_per_cm": {"r²SCAN+rVV10": 435, "rev-vdW-DF2": 437, "PBEsol": 461}, "harmonic_with_D_per_cm": 317, "normal_intensity_km_per_mol": {"r²SCAN+rVV10": 0.1, "rev-vdW-DF2": 0.1, "PBEsol": 0.3}}, {"assignment": "torsion of SH₂ on Zn", "at": "S65 S69", "modes": 1, "harmonic_per_cm": {"r²SCAN+rVV10": 334, "rev-vdW-DF2": 336, "PBEsol": 372}, "harmonic_with_D_per_cm": 240}], "agreement": "rev-vdW-DF2's wavenumbers lie a mean 2.3% below r²SCAN+rVV10's, and it agrees on the order of 38 of 38 pairs of bands 20 to 200 cm⁻¹ apart. PBEsol's wavenumbers lie a mean 1.6% below r²SCAN+rVV10's, and it agrees on the order of 37 of 38 pairs of bands 20 to 200 cm⁻¹ apart.", "positions_Å": "Zn49 4.02 0.09 12.53; Zn51 7.65 -0.16 12.41; Zn52 7.66 -5.40 12.43; Zn53 -0.09 -0.02 12.42; S59 1.85 3.89 12.63; S60 1.97 -1.24 12.31; S61 3.89 1.40 14.40; H62 4.21 0.39 15.24; S65 7.71 1.19 14.47; H66 6.40 1.55 14.43; S67 7.38 -4.04 14.42; H68 6.88 -2.94 13.77; S69 0.25 1.29 14.44; H70 0.23 0.21 15.25; H74 6.11 -4.44 14.71; H75 8.21 2.33 13.90; H77 1.64 1.34 14.43; H78 2.05 -2.09 13.36"}, "after_the_step": {"moving_atoms": "HfZn₇H₇S₆Cl₃", "modes_given": "24 of 72", "bands": [{"assignment": "S–H stretch of SH on Hf and Zn", "at": "S61 S69", "modes": 2, "harmonic_per_cm": {"r²SCAN+rVV10": 2669, "rev-vdW-DF2": 2569, "PBEsol": 2596}, "range_per_cm": [2668, 2673], "with_anharmonicity_per_cm": 2563, "harmonic_with_D_per_cm": 1916, "normal_intensity_km_per_mol": {"r²SCAN+rVV10": 0.9, "rev-vdW-DF2": 0.3, "PBEsol": 1.3}, "bond_Å": {"r²SCAN+rVV10": 1.342, "rev-vdW-DF2": 1.356, "PBEsol": 1.356}, "force_constant_eV_per_Å2": 25.2}, {"assignment": "free S–H stretch of weakly hydrogen-bonded SH₂ on Zn", "at": "S65", "modes": 1, "harmonic_per_cm": {"r²SCAN+rVV10": 2653, "rev-vdW-DF2": 2554, "PBEsol": 2579}, "with_anharmonicity_per_cm": 2548, "harmonic_with_D_per_cm": 1905, "normal_intensity_km_per_mol": {"r²SCAN+rVV10": 0.4, "rev-vdW-DF2": 0.1, "PBEsol": 0.3}, "bond_Å": {"r²SCAN+rVV10": 1.345, "rev-vdW-DF2": 1.359, "PBEsol": 1.359}, "force_constant_eV_per_Å2": 24.8}, {"assignment": "free S–H stretch of hydrogen-bonded SH₂ on Zn", "at": "S67", "modes": 1, "harmonic_per_cm": {"r²SCAN+rVV10": 2614, "rev-vdW-DF2": 2512, "PBEsol": 2450}, "with_anharmonicity_per_cm": 2504, "harmonic_with_D_per_cm": 1876, "normal_intensity_km_per_mol": {"r²SCAN+rVV10": 0.4, "rev-vdW-DF2": 0.2, "PBEsol": 0.1}, "bond_Å": {"r²SCAN+rVV10": 1.349, "rev-vdW-DF2": 1.363, "PBEsol": 1.371}, "force_constant_eV_per_Å2": 24.0}, {"assignment": "S–H stretch of weakly hydrogen-bonded SH₂ on Zn", "at": "S65", "modes": 1, "harmonic_per_cm": {"r²SCAN+rVV10": 2435, "rev-vdW-DF2": 2315, "PBEsol": 2159}, "with_anharmonicity_per_cm": 2286, "harmonic_with_D_per_cm": 1750, "normal_intensity_km_per_mol": {"r²SCAN+rVV10": 1.1, "rev-vdW-DF2": 1.0, "PBEsol": 2.4}, "bond_Å": {"r²SCAN+rVV10": 1.361, "rev-vdW-DF2": 1.378, "PBEsol": 1.395}, "force_constant_eV_per_Å2": 21.5, "hydrogen_bond": "2.45 Å from H to S"}, {"assignment": "S–H stretch of weakly hydrogen-bonded SH on three Zn", "at": "S60", "modes": 1, "harmonic_per_cm": {"r²SCAN+rVV10": 2355, "rev-vdW-DF2": 2269, "PBEsol": 2218}, "with_anharmonicity_per_cm": 2191, "harmonic_with_D_per_cm": 1693, "bond_Å": {"r²SCAN+rVV10": 1.365, "rev-vdW-DF2": 1.38, "PBEsol": 1.389}, "force_constant_eV_per_Å2": 20.2, "hydrogen_bond": "2.31 Å from H to S"}, {"assignment": "S–H stretch of hydrogen-bonded SH₂ on Zn", "at": "S67", "modes": 1, "harmonic_per_cm": {"r²SCAN+rVV10": 2205, "rev-vdW-DF2": 2096, "PBEsol": 1967}, "with_anharmonicity_per_cm": 2013, "harmonic_with_D_per_cm": 1586, "bond_Å": {"r²SCAN+rVV10": 1.379, "rev-vdW-DF2": 1.396, "PBEsol": 1.414}, "force_constant_eV_per_Å2": 18.1, "hydrogen_bond": "2.22 Å from H to S"}, {"assignment": "scissor of SH₂ on Zn", "at": "S65 S67", "modes": 2, "harmonic_per_cm": {"r²SCAN+rVV10": 1156, "rev-vdW-DF2": 1120, "PBEsol": 1087}, "range_per_cm": [1152, 1177], "harmonic_with_D_per_cm": 829, "normal_intensity_km_per_mol": {"r²SCAN+rVV10": 0.3, "rev-vdW-DF2": 0.5, "PBEsol": 1.7}}, {"assignment": "bend of SH on three Zn", "at": "S60", "modes": 1, "harmonic_per_cm": {"r²SCAN+rVV10": 672, "rev-vdW-DF2": 659, "PBEsol": 670}, "harmonic_with_D_per_cm": 484, "normal_intensity_km_per_mol": {"r²SCAN+rVV10": 1.3, "rev-vdW-DF2": 1.1, "PBEsol": 0.9}}, {"assignment": "bend of SH on Hf and Zn", "at": "S69", "modes": 1, "harmonic_per_cm": {"r²SCAN+rVV10": 654, "rev-vdW-DF2": 638, "PBEsol": 614}, "harmonic_with_D_per_cm": 475}, {"assignment": "rock of SH₂ on Zn", "at": "S67", "share_percent": 53, "mixed_with": "wag of SH₂ on Zn (46%)", "modes": 1, "harmonic_per_cm": {"r²SCAN+rVV10": 638, "rev-vdW-DF2": 635, "PBEsol": 678}, "harmonic_with_D_per_cm": 458, "normal_intensity_km_per_mol": {"r²SCAN+rVV10": 0.0, "rev-vdW-DF2": 0.1, "PBEsol": 0.2}}, {"assignment": "bend of SH on Hf and Zn", "at": "S61", "modes": 1, "harmonic_per_cm": {"r²SCAN+rVV10": 618, "rev-vdW-DF2": 606, "PBEsol": 586}, "harmonic_with_D_per_cm": 453, "normal_intensity_km_per_mol": {"r²SCAN+rVV10": 1.9, "rev-vdW-DF2": 1.6, "PBEsol": 1.6}}, {"assignment": "bend of SH on three Zn", "at": "S60", "coupling_percent": 6, "modes": 1, "harmonic_per_cm": {"r²SCAN+rVV10": 604, "rev-vdW-DF2": 601, "PBEsol": 606}, "harmonic_with_D_per_cm": 442, "normal_intensity_km_per_mol": {"r²SCAN+rVV10": 2.0, "rev-vdW-DF2": 1.8, "PBEsol": 0.0}}, {"assignment": "rock of SH₂ on Zn", "at": "S65", "share_percent": 75, "mixed_with": "wag of SH₂ on Zn (24%)", "modes": 1, "harmonic_per_cm": {"r²SCAN+rVV10": 581, "rev-vdW-DF2": 582, "PBEsol": 631}, "harmonic_with_D_per_cm": 416, "normal_intensity_km_per_mol": {"r²SCAN+rVV10": 0.0, "rev-vdW-DF2": 0.0, "PBEsol": 0.2}}, {"assignment": "wag of SH₂ on Zn", "at": "S67", "share_percent": 56, "mixed_with": "rock of SH₂ on Zn (43%)", "modes": 1, "harmonic_per_cm": {"r²SCAN+rVV10": 543, "rev-vdW-DF2": 536, "PBEsol": 569}, "harmonic_with_D_per_cm": 392}, {"assignment": "wag of SH₂ on Zn", "at": "S65", "share_percent": 77, "mixed_with": "rock of SH₂ on Zn (22%)", "modes": 1, "harmonic_per_cm": {"r²SCAN+rVV10": 454, "rev-vdW-DF2": 456, "PBEsol": 468}, "harmonic_with_D_per_cm": 334}, {"assignment": "bend of SH on Hf and Zn", "at": "S69", "modes": 1, "harmonic_per_cm": {"r²SCAN+rVV10": 410, "rev-vdW-DF2": 416, "PBEsol": 441}, "harmonic_with_D_per_cm": 308, "normal_intensity_km_per_mol": {"r²SCAN+rVV10": 0.2, "rev-vdW-DF2": 0.2, "PBEsol": 0.2}}, {"assignment": "bend of SH on Hf and Zn", "at": "S61", "coupling_percent": 4, "modes": 1, "harmonic_per_cm": {"r²SCAN+rVV10": 374, "rev-vdW-DF2": 379, "PBEsol": 386}, "normal_intensity_km_per_mol": {"r²SCAN+rVV10": 1.0, "rev-vdW-DF2": 0.4, "PBEsol": 0.8}}, {"assignment": "symmetric Hf–Cl stretch of Cl on Hf", "at": "Cl80 Cl82 Cl83", "share_percent": 72, "mixed_with": "Zn–S stretch of SH on Hf and Zn (16%)", "modes": 1, "harmonic_per_cm": {"r²SCAN+rVV10": 366, "rev-vdW-DF2": 357, "PBEsol": 361}, "harmonic_with_D_per_cm": 366, "bond_Å": {"r²SCAN+rVV10": 2.356, "rev-vdW-DF2": 2.362, "PBEsol": 2.348}, "force_constant_eV_per_Å2": 11.0}, {"assignment": "antisymmetric Hf–Cl stretch of Cl on Hf", "at": "Cl82 Cl83", "modes": 1, "harmonic_per_cm": {"r²SCAN+rVV10": 343, "rev-vdW-DF2": 336, "PBEsol": 341}, "harmonic_with_D_per_cm": 343, "bond_Å": {"r²SCAN+rVV10": 2.349, "rev-vdW-DF2": 2.356, "PBEsol": 2.343}, "force_constant_eV_per_Å2": 11.4}, {"assignment": "Zn–S stretch of SH on Hf and Zn", "at": "S61 S69", "share_percent": 53, "mixed_with": "antisymmetric Hf–Cl stretch of Cl on Hf (22%)", "modes": 2, "harmonic_per_cm": {"r²SCAN+rVV10": 315, "rev-vdW-DF2": 310, "PBEsol": 316}, "range_per_cm": [302, 334], "harmonic_with_D_per_cm": 310, "bond_Å": {"r²SCAN+rVV10": 2.313, "rev-vdW-DF2": 2.324, "PBEsol": 2.308}, "force_constant_eV_per_Å2": 4.9}, {"assignment": "Hf–Cl stretch of Cl on Hf", "at": "Cl80", "share_percent": 62, "mixed_with": "Zn–S stretch of SH on Hf and Zn (31%)", "modes": 1, "harmonic_per_cm": {"r²SCAN+rVV10": 314, "rev-vdW-DF2": 308, "PBEsol": 312}, "harmonic_with_D_per_cm": 312, "normal_intensity_km_per_mol": {"r²SCAN+rVV10": 1.4, "rev-vdW-DF2": 1.5, "PBEsol": 3.5}, "bond_Å": {"r²SCAN+rVV10": 2.384, "rev-vdW-DF2": 2.388, "PBEsol": 2.372}, "force_constant_eV_per_Å2": 9.3}], "agreement": "rev-vdW-DF2's wavenumbers lie a mean 2.0% below r²SCAN+rVV10's, and it agrees on the order of 54 of 54 pairs of bands 20 to 200 cm⁻¹ apart. PBEsol's wavenumbers lie a mean 1.2% below r²SCAN+rVV10's, and it agrees on the order of 49 of 54 pairs of bands 20 to 200 cm⁻¹ apart.", "positions_Å": "Zn38 1.89 2.71 10.70; Zn49 3.94 -0.08 12.35; Zn50 3.57 5.52 12.67; Zn51 7.60 -0.14 12.36; Zn52 -3.68 5.33 12.43; Zn53 -0.12 0.01 12.44; Zn54 -0.09 5.20 12.57; S59 1.88 3.89 12.78; S60 1.90 -1.26 12.26; S61 3.99 1.30 14.18; H62 4.11 0.38 15.15; S65 7.63 1.40 14.33; H66 8.98 1.41 14.51; S67 -3.94 6.74 14.40; H68 -4.67 7.73 13.78; S69 0.03 1.26 14.39; H74 -5.06 6.15 14.87; H75 7.43 0.43 15.24; H77 0.20 0.23 15.23; H78 2.12 -2.08 13.33; Hf79 2.08 2.76 15.29; Cl80 3.94 4.06 15.99; Cl82 2.11 1.24 17.08; Cl83 0.50 4.27 16.16"}, "difference_spectrum": {"about": "r²SCAN+rVV10's harmonic spectrum of the moving groups alone, after the step less before, for a field along the normal, with Gaussian lines 20 cm⁻¹ wide at half height. These are its largest peaks above 950 cm⁻¹ that come from the bands given, each as the km/mol of one line of the same height. A band that only shifts makes a loss beside a gain, though one of the two can be too low or too weak to be listed. Gases aren't included. Nor are any groups that were held, whose intensities can change by as much or more, as an adsorbate screens or turns them.", "peaks": [{"per_cm": 2551, "mostly": "S–H stretch of weakly hydrogen-bonded SH on three Zn"}, {"per_cm": 2359, "mostly": "S–H stretch of weakly hydrogen-bonded SH on three Zn"}, {"per_cm": 2340, "mostly": "S–H stretch of weakly hydrogen-bonded SH₂ on Zn"}, {"per_cm": 2259, "mostly": "S–H stretch of hydrogen-bonded SH₂ on Zn"}, {"per_cm": 2205, "mostly": "S–H stretch of hydrogen-bonded SH₂ on Zn"}, {"per_cm": 1161, "mostly": "scissor of SH₂ on Zn"}], "held_groups": "By PBEsol's forces in fields of ±0.1 V/Å, and with each bond as a local mode, the held bonds' stretches' summed normal intensity goes from 32 to 32 km/mol for 4 S–H."}, "run_times": ["r²SCAN+rVV10 relaxation in VASP, after a rough warm-up in PBEsol, 2 runs (78 to 81 atoms): 2,622 to 4,694 s each on 32 vCPUs (AMD EPYC, Intel Xeon).", "r²SCAN+rVV10 force constants and dipole derivatives by finite differences in VASP, after a rough warm-up in PBEsol, 17 runs (78 to 81 atoms): 2,312 to 11,647 s each on 32 vCPUs (AMD EPYC, Intel Xeon).", "r²SCAN+rVV10 forces in two fields along the normal in VASP, after a rough warm-up in PBEsol, 2 runs (78 to 81 atoms): 1,244 to 1,448 s each on 32 vCPUs (AMD EPYC, Intel Xeon).", "rev-vdW-DF2 relaxation in VASP, after a rough warm-up in PBEsol, 2 runs (78 to 81 atoms): 2,458 to 3,411 s each on 16 vCPUs (AMD EPYC, Intel Xeon).", "rev-vdW-DF2 force constants and dipole derivatives by finite differences in VASP, after a rough warm-up in PBEsol, 14 runs (78 to 81 atoms): 1,950 to 21,949 s each on 16 vCPUs (AMD EPYC, Intel Xeon).", "rev-vdW-DF2 forces in two fields along the normal in VASP, after a rough warm-up in PBEsol, 2 runs (78 to 81 atoms): 1,036 to 1,213 s each on 16 vCPUs (AMD EPYC).", "PBEsol relaxation in VASP, after a rough warm-up in PBEsol, 2 runs (78 to 81 atoms): 2,271 to 2,802 s each on 16 vCPUs (AMD EPYC).", "PBEsol force constants and dipole derivatives by finite differences in VASP, after a rough warm-up in PBEsol, 14 runs (78 to 81 atoms): 1,218 to 12,940 s each on 16 vCPUs (AMD EPYC, Intel Xeon).", "PBEsol Born charges by perturbation theory in VASP, after a rough warm-up in PBEsol, 2 runs (78 to 81 atoms): 7,390 to 15,483 s each on 16 vCPUs (AMD EPYC).", "PBEsol forces in two fields along the normal in VASP, after a rough warm-up in PBEsol, 2 runs (78 to 81 atoms): 1,288 to 1,573 s each on 16 vCPUs (AMD EPYC)."]}